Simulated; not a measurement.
{"material": "amorphous Co₇₇B₂₃", "nominal_atomic_percent": {"B": 23.0, "Co": 77.0}, "how_its_cells_were_made": "The learned potential PET-OMat-S 1.0 cooled 4 melts of about 100 atoms (starting temperature 2400 to 2600 K) at 66 to 72 K/ps, with its pressure corrected to DFT's, to 45% of their starting temperature, and then to 300 K in a few ps. VASP, in r²SCAN at one k-point, with collinear spin from a ferromagnetic start, then relaxed each glass's atoms and volume at 0 K. So fast a quench leaves more disorder than a real glass has, and the composition may really crystallise or unmix.", "cell": "Number 1 of 4. One cell's values scatter about the glass's.", "atoms_in_the_cell": {"B": 23, "Co": 77}, "structure": {"method": "A learned potential's quench, relaxed in r²SCAN by VASP.", "cubic_cell_side_angstrom": 9.853, "positions_angstrom": {"B": [[6.06, 1.47, 0.77], [8.14, 4.21, 5.63], [0.72, 7.46, 0.99], [2.15, 3.63, 6.76], [7.0, 7.15, 6.36], [3.82, 5.86, 8.63], [3.03, 1.25, 5.05], [3.16, 3.4, 1.87], [8.96, 2.25, 8.42], [7.85, 8.43, 3.17], [9.54, 4.49, 8.32], [0.39, 9.58, 6.39], [5.52, 3.5, 7.1], [8.0, 9.43, 8.78], [0.87, 6.77, 4.16], [5.09, 6.9, 2.31], [6.52, 0.61, 5.57], [2.53, 0.19, 1.96], [0.71, 2.06, 3.23], [5.41, 8.56, 1.13], [5.29, 9.23, 5.14], [8.83, 6.87, 0.64], [1.83, 0.97, 8.87]], "Co": [[4.64, 2.96, 0.63], [1.53, 2.95, 4.97], [2.62, 1.82, 0.64], [8.54, 8.56, 6.99], [7.54, 5.35, 9.62], [1.15, 2.91, 8.63], [8.5, 0.59, 5.27], [3.9, 3.1, 5.48], [6.01, 2.24, 8.73], [0.1, 4.36, 6.37], [3.25, 6.91, 3.71], [4.93, 1.16, 4.32], [9.8, 1.97, 6.62], [0.53, 6.95, 6.62], [4.56, 0.59, 1.75], [8.01, 1.26, 0.11], [4.1, 5.03, 6.75], [6.62, 2.71, 5.53], [2.05, 5.51, 5.45], [1.56, 6.0, 2.18], [2.7, 4.35, 3.56], [8.34, 6.03, 7.47], [2.23, 1.45, 6.88], [3.9, 0.73, 8.78], [3.68, 9.4, 6.34], [0.38, 1.33, 0.9], [0.17, 4.78, 3.81], [9.53, 8.45, 4.65], [1.14, 0.58, 4.63], [8.86, 2.68, 2.32], [1.71, 9.23, 0.29], [4.97, 7.27, 5.47], [2.43, 6.85, 9.73], [7.01, 9.81, 1.85], [3.6, 3.07, 8.13], [7.72, 3.66, 7.62], [9.81, 0.39, 8.43], [6.03, 8.95, 7.18], [7.03, 1.66, 3.38], [0.35, 5.5, 0.09], [1.3, 8.56, 2.75], [3.09, 7.1, 7.06], [5.49, 8.59, 3.23], [1.77, 5.27, 7.94], [3.48, 8.11, 1.63], [4.83, 5.13, 4.22], [6.03, 9.71, 9.45], [9.27, 7.07, 2.7], [7.55, 1.07, 7.43], [7.25, 4.19, 3.73], [0.11, 7.67, 8.81], [5.16, 6.7, 0.21], [9.04, 8.95, 0.82], [5.0, 3.15, 2.99], [9.02, 2.7, 4.58], [1.13, 3.58, 1.72], [1.96, 8.16, 5.28], [5.6, 6.64, 7.75], [9.17, 0.36, 2.95], [6.41, 5.13, 6.04], [1.88, 8.95, 7.78], [4.11, 8.31, 8.81], [7.36, 7.63, 9.02], [7.13, 8.54, 5.01], [3.81, 5.39, 1.78], [8.54, 5.04, 1.87], [5.01, 1.4, 6.79], [8.59, 6.23, 5.09], [9.01, 3.46, 0.11], [2.7, 4.41, 0.05], [3.32, 9.39, 3.79], [6.07, 5.13, 1.83], [5.45, 4.53, 8.94], [7.09, 7.36, 1.56], [6.93, 3.18, 1.21], [2.75, 1.86, 3.1], [6.71, 6.53, 3.76]]}}, "density": {"method": "The volume that VASP's r²SCAN gave after the learned potential's quench.", "known_error": "Against 31 measured amorphous metals it was 3% high on average, and its root-mean-square error in a change was 9%.", "g_per_cm3": 8.31}}